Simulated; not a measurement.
{"formula": "CaAgBi", "space_group": "P6_3mc", "property": "electric field gradients and quadrupole couplings", "method": {"name": "r²SCAN+rVV10", "program": "dft", "known_error": "In our tests on 74 crystals, 83 quadrupole couplings of various elements lay typically 10% from the measured ones, and within 25% four times in five, though small ones can be far off."}, "notes": ["The gradients are for atoms at rest. Vzz is the tensor's principal value of largest size. A coupling is the size of eQVzz/h, for the isotope's tabulated quadrupole moment Q (Stone, IAEA, INDC(NDS)-0833, 2021, and for Bi arXiv:2503.19488). The gradients are calculated with harder PAW data than usual, which can change the gradients at elements other than Bi by about a tenth.", "Spin–orbit coupling is left out, which can move the gradients at and beside Bi. In our tests it moved some heavy elements' by next to nothing, and Bi's in Bi₂Se₃ by over half."], "caution": "The crystal's structure or ground state is in some doubt; see the notes after the results.", "structure": {"cell": {"a": 4.826, "c": 7.762}, "sites": [["Ca", "2a", 0, 0, 0], ["Ag", "2b", "1/3", "2/3", 0.1833], ["Bi", "2b", "1/3", "2/3", 0.7842]], "relaxed_in": "r²SCAN+rVV10", "starting_structure": "a calculated one from the Materials Project"}, "values": {"sites": {"Ca": {"Vzz_1e21_V_per_m2": 0.48, "asymmetry": 0.0, "isotope": "43Ca", "quadrupole_coupling_size_MHz": 0.478, "highest_NQR_line_MHz": 0.102}, "Ag": {"Vzz_1e21_V_per_m2": 2.18, "asymmetry": 0.0}, "Bi": {"Vzz_1e21_V_per_m2": 2.91, "asymmetry": 0.0, "Vzz_axis": "along c (towards a neighbouring Ag)", "isotope": "209Bi", "quadrupole_coupling_size_MHz": 29.7, "highest_NQR_line_MHz": 4.96}}}, "ground_state": {"method": "r²SCAN+rVV10", "program": "dft", "energy_above_hull_meV_per_atom": 0, "magnetic_order": "none"}, "notes_on_the_results": {"notes": ["By Löwdin's projections, Bi's p orbital along the axis of Vzz holds 1.38 electrons, and the two across it 1.39 each on average. These counts move charge from anions to cations, so they compare only between sites with like neighbours, and to about 0.03 electron. So small an imbalance says little about the gradient.", "The remaining notes are on the crystal's structure and ground state.", "In r²SCAN+rVV10, a gap as narrow as this crystal's is often half the real one, or less."]}, "run_times": {"this_property": ["r²SCAN+rVV10 single point with electric field gradients (6 atoms, 320 k-points, 800 eV cutoff): 20 s on 4 vCPUs (AMD EPYC).", "r²SCAN+rVV10 single point (6 atoms, 320 k-points): 8 s on 4 vCPUs (AMD EPYC).", "Together these used 1.9 vCPU-minutes."]}}